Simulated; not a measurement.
{"formula": "V13Rh3", "space_group": "Amm2", "property": "optical response and colour of a metal", "method": {"name": "r²SCAN", "program": "dft", "known_error": "In our tests on 21 metals, its reflectance near 633 nm missed the measured one by 4 percentage points in the median, but by 19 to 28 in copper, TiN and AuAl₂, and in an earlier test by 38 in VN."}, "notes": ["The spectrum is that of independent particles, without local fields or spin–orbit coupling. The free electrons' damping isn't calculated, but taken as 0.1 eV. The transitions between bands are smeared by 0.1 eV, and their lifetimes, which would smooth peaks and dips, are left out.", "A reflectance is a flat surface's at normal incidence, and the colour is that of its mirror reflection in daylight. They and ε are means over polarisations. The film is free-standing and has that mean ε, and the sunlight is AM1.5G. The sphere is far smaller than the wavelength, and a value for a range is a mean over photon energy. The dip is the lowest clear local minimum from 390 to 750 nm, and its place is only rough.", "The lowest plasmon is taken as the first energy at which ε₁ rises through zero with an ε₂ under 2, or under 5 if that zero is sharp. The strongest peak of energy loss can lie far higher. Over 8 eV ε₁ often grazes zero, so the plasmon can be many eV wide, and another zero could have counted. Its energy hasn't been tested against measurement."], "values": {"unscreened_plasma_energy_of_free_electrons_eV": 4.1, "least_unscreened_plasma_energy_over_polarisations_eV": 3.98, "polarisation_of_plasmon_and_onset": "none, as they are those of the mean ε", "lowest_plasmon_eV": 10.38, "interband_onset_eV": null, "reflectance_percent": {"450 nm": 57, "550 nm": 60, "633 nm": 63, "650 nm": 64}, "permittivity_at_633_nm": {"ε1": -5.4, "ε2": 29}, "dip_in_reflectance": {"wavelength_nm": 450, "reflectance_percent": 57}, "interband_ε2": {"0.5 eV": 111, "0.75 eV": 88, "1 eV": 66, "1.25 eV": 48, "1.5 eV": 40, "2 eV": 28, "3 eV": 25, "5 eV": 10}, "plasmonic_quality_−ε1/ε2_at_633_nm": 0.18, "colour_CIELAB": {"L*": 82, "a*": 1, "b*": 3, "C*": 3}, "sunlight_absorbed_by_an_opaque_piece_percent": 33, "daylight_through_a_10_nm_film_percent": 16, "width_of_hyperbolic_range_eV": 0.0, "absorption_of_a_small_sphere_in_water_um2_per_um3": {"400 to 700 nm": 9.9, "700 to 1350 nm": 3.2}, "mean_interband_ε2_from_800_to_2500_nm": 68}, "structure": {"cell": {"a": 5.952, "b": 8.439, "c": 8.411}, "sites": [["V", "2a", 0, 0, 0], ["V", "2a", 0, 0, 0.495], ["V", "2b", 0.5, 0, 0.0014], ["V", "4c", 0.247, 0, 0.2422], ["V", "4d", 0, 0.2428, 0.2468], ["V", "4e", 0.5, 0.2486, 0.7449], ["V", "8f", 0.249, 0.2495, 0.9972], ["Rh", "2b", 0.5, 0, 0.4815], ["Rh", "4c", 0.2446, 0, 0.7518]], "relaxed_in": "r²SCAN", "starting_structure": "a calculated one from the Alexandria database"}, "ground_state": {"method": "r²SCAN", "program": "dft", "energy_above_hull_meV_per_atom": 26, "magnetic_order": "none"}, "notes_on_the_results": {"notes": ["The free electrons' plasma energy is 4.10 eV (4.1 along a, 4.2 along b and 4.0 along c). With the transitions between bands, the lowest plasmon lies at 10.38 eV, where the mean ε₁ rises through zero and ε₂, with the free electrons' part, is 0.95.", "The mean ε₂ of the transitions between bands is already over 1 at 0.3 eV, the lowest energy that is looked at, so no onset is given. A clear window, in which it stays under 1 just above the plasmon, is looked for only where the plasmon lies under 5 eV.", "At 633 nm, depending on the polarisation, it reflects 67% along a, 61% along b and 61% along c, a contrast of 6 points.", "The absorption of a small sphere of it in water has no strong, clear peak between 0.5 and 5 eV, but rises to 41 μm² per μm³ by 5 eV. The sphere's plasmon needs ε₁ near −3.5 and a small ε₂.", "From 2.47 eV to 3.00 eV, ε₁ is negative for one polarisation and positive for another. But to count as hyperbolic it has to be larger in size than ε₂ in both, and no such range is 0.05 eV wide. Within that stretch it comes nearest at 2.72 eV, where ε is −3.3 + 23i along a, 0.31 + 24i along b and 1.7 + 26i along c."]}, "run_times": {"this_property": ["r²SCAN single point with independent-particle optics (16 atoms, 250 k-points, 259 bands, k·p interpolation between the k-points): 4.0 min on 4 vCPUs (AMD EPYC)."]}}